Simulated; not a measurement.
{"formula": "Ca3PtP2", "space_group": "Pnma", "property": "effective masses", "method": {"name": "r²SCAN without spin–orbit coupling or phonons, as the bare bands' conductivity masses, averaged over each edge's carriers at 300 K", "program": "The DFT code and BoltzTraP2 26.3.1"}, "notes": ["A carrier's mass is the harmonic mean over directions.", "The distance to the next band is the least at one k-point, among the states within 0.1 eV of the edge.", "Spin–orbit coupling on its heavy atoms can change the masses markedly.", "Coordinates of k are in the reciprocal axes of the conventional cell."], "caution": "Some of these results are doubtful; see the notes after them.", "structure": {"cell": {"a": 11.281, "b": 4.229, "c": 11.428}, "sites": [["Ca", "4c", 0.0573, 0.25, 0.1206], ["Ca", "4c", 0.2082, 0.25, 0.8095], ["Ca", "4c", 0.3783, 0.25, 0.0519], ["Pt", "4c", 0.1265, 0.25, 0.3634], ["P", "4c", 0.3087, 0.25, 0.4894], ["P", "4c", 0.4792, 0.25, 0.811]], "relaxed_in": "r²SCAN", "starting_structure": "a calculated one from the Alexandria database"}, "values": {"electron_mass_mₑ": 0.79, "electron_masses_by_direction_mₑ": {"along b": 0.67, "along c": 0.7, "along a": 1.1}, "electron_density_of_states_mass_mₑ": 1.2, "effective_density_of_conduction_states_at_300_K_per_cm3": 3.5e+19, "conduction_bottom_at": "near k = (0.33, 0, 0)", "distance_to_the_next_conduction_band_eV": 0.0, "hole_mass_mₑ": 0.5, "hole_masses_by_direction_mₑ": {"along b": 0.18, "along a": 2.3, "along c": 13}, "hole_density_of_states_mass_mₑ": 2.1, "effective_density_of_valence_states_at_300_K_per_cm3": 7.6e+19, "valence_top_at": "near k = (0, 0, 0.38)", "distance_to_the_next_valence_band_eV": 0.0}, "ground_state": {"method": "r²SCAN", "program": "dft", "energy_above_hull_meV_per_atom": 56, "magnetic_order": "none"}, "notes_on_the_results": {"notes": ["The gap of these bands, 0.12 eV, is well under HSE06's with spin–orbit coupling, 0.46, so a light band's mass is probably too light.", "The remaining notes are on the crystal's structure and ground state.", "In r²SCAN, a gap as narrow as this crystal's is often half the real one, or less."], "on_the_method": {"known_error": "These bands' gap is far from HSE06's, which our tests don't cover, and a light band's mass can then be off by a factor of two or more."}}, "run_times": {"this_property": ["r²SCAN single point with band energies, 6 runs (24 atoms, 40 k-points): from 21 s (bands at 28 k-points) to 97 s (bands at 251 k-points) on 16 vCPUs, summing to 5.8 min.", "r²SCAN single point with band energies (24 atoms, 40 k-points, bands at 1 k-point): 33 s on 4 vCPUs (Intel Xeon).", "BoltzTraP2, band interpolation and Boltzmann transport (24 atoms, 9 bands, 657 irreducible k-points): 9 s on 4 vCPUs (AMD EPYC).", "Together these used 95 vCPU-minutes."]}}